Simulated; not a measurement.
{"formula": "FeGe2", "space_group": "Fm-3m", "property": "magnetic ground state among collinear orders", "method": {"name": "r²SCAN", "program": "dft", "known_error": "On metals of V to Ni other than oxides and halides in our tests, it told rightly whether a magnet has a net moment or is an antiferromagnet in 82 of 96, made strong magnets' net moments 14% too large on average, and gave moments to 13 of 22 that have no magnetic order. Its competing phases and elements may have used any of our builds. Put on one zero, their energies agreed within 0.13 meV per atom in nine of ten, but about one magnetic run in fifty ended in another state."}, "notes": ["The moments are spins alone, and a site's is that within a sphere whose radius is about 0.4 of its atom's shortest bond.", "r²SCAN puts the magnetic metals Cr, Fe and Co too low in energy beside many of their compounds, so one that has been made can seem unstable, most of all where that element is among its competing phases.", "Plain r²SCAN's moments in the antiferromagnetic metals that we tested were about right where the measured ones are large, but 1 to 2 μB too high where those are about 2 μB or less. Plain r²SCAN also gives moments, small or large, to many metals that have no magnetic order."], "caution": "Some of these results are doubtful; see the notes after them.", "values": {"magnetic_order": "antiferromagnetic", "kind_of_order_is_decided_in_this_method": true, "net_moment_μB_per_formula_unit": 0.0, "site_moments_μB": {"Fe": [2.26, -2.26]}, "list_of_orders": [{"order": "the ground state's order (spins opposed in 2/3 of the Fe–Fe pairs at 4.12 Å and none at 5.83 Å)", "energy_meV_per_magnetic_atom": -60}, {"order": "spins opposed in 2/3 of the Fe–Fe pairs at 4.12 Å and 1/3 at 5.83 Å", "energy_meV_per_magnetic_atom": -56}, {"order": "spins opposed in half of the Fe–Fe pairs at 4.12 Å and all at 5.83 Å", "energy_meV_per_magnetic_atom": -46}, {"order": "parallel spins", "energy_meV_per_magnetic_atom": 0}]}, "structure": {"cell": {"a": 5.78}, "sites": [["Fe", "4a", 0, 0, 0], ["Ge", "8c", 0.25, 0.25, 0.25]], "relaxed_in": "r²SCAN", "starting_structure": "a guess, made by putting other elements into a known structure and scaling its cell"}, "ground_state": {"method": "r²SCAN", "program": "dft", "energy_above_hull_meV_per_atom": 244}, "notes_on_the_results": {"notes": ["By their coarse meshes of k-points, the list's energies can be several meV off.", "Another structure of this formula, one from the Materials Project in space group I4/mcm, lies 115 meV per atom below the crystal.", "Spins are opposed in 2/3 of the Fe–Fe pairs at 4.09 Å and in none at 5.78 Å. The spins form alternating (100) layers, 2.9 Å apart.", "This is the lowest state found from eight collinear starts. The list's distances and energies, per Fe, are from rougher runs with fewer k-points, on the structure relaxed from parallel spins. With the two compared states relaxed and with the full k-points, this state lies 62 meV per Fe below parallel spins. The list leaves out the state without moments, which lies at +468.", "In its magnetic order, a distortion strains the crystal by up to 0.8%, which is averaged out in the structure that is given."]}}